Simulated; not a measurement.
{"formula": "SrAgZn2Ge", "space_group": "Imm2", "property": "orbital make-up of the electronic states", "method": {"name": "r²SCAN, with Löwdin's projections of the states", "program": "our DFT code", "known_error": "In our tests on 61 crystals, our DFT code and VASP agreed within 0.05 eV on a centre and 1 point on a share nine times in ten, but another choice of orbitals often changes a share by 10 to 60% of itself, and typically moves a centre by 0.1 eV, or by 0.3 for an early metal's d and 0.7 for a metal's p."}, "notes": ["Our DFT code projects the states on free atoms' orbitals, made orthogonal by Löwdin's method, and our own script averages over energy, so counts and shares are approximate.", "A shell's centre is the mean energy of the middle 80% of its filled states, over all its element's atoms, and its marks are the means around their 10% and 90% points. Its count includes its share of the bonds, so a formally empty shell has one too.", "In our tests against measurement (in arXiv:1505.05245 and arXiv:2007.11150), r²SCAN put the d states of Zn and Cd 1.6 to 3.2 eV too high.", "Energies are from the Fermi level, and states are counted down to −12 eV, or −17 for Zn 3d, Ge 4s and Ge 4p. A shell may have gaps between its marks, so its centre is a mean and needn't be a level. Weight in a distant band can pull a mark far out, and the centre too.", "Densities of states are of both spins, and are converged to about 5%, except beside narrow peaks and in dips. Those at the Fermi level are averaged over about 0.1 eV, so beside a steep edge they take in its tail.", "The empty d shell of Sr is projected on for the shares, and not for the counts.", "The d shell of Sr is wide enough to take in part of the neighbours' states, so its weight at the Fermi level can be too high."], "caution": "Some of these results are doubtful; see the notes after them.", "values": {"filled_shells": {"Ag 4d": {"electrons_per_atom": 9.8, "centre_eV": -5.09, "lower_mark_eV": -6.0, "upper_mark_eV": -4.1}, "Zn 3d": {"electrons_per_atom": 10.0, "centre_eV": -7.4, "lower_mark_eV": -7.7, "upper_mark_eV": -7.0}, "Ge 4s": {"electrons_per_atom": 1.7, "centre_eV": -8.45, "lower_mark_eV": -9.8, "upper_mark_eV": -3.0}, "Ge 4p": {"electrons_per_atom": 4.0, "centre_eV": -2.4, "lower_mark_eV": -5.8, "upper_mark_eV": -0.5}}, "states_at_the_fermi_level_per_eV_per_atom": 0.32, "mean_states_per_eV_per_atom_in_ranges_from_the_fermi_level": {"−1.5 to 0 eV": 0.43, "−0.3 to 0 eV": 0.37, "0 to 0.3 eV": 0.31, "0 to 1.5 eV": 0.29}, "shares_at_the_fermi_level_percent": {"Sr 4d": 31, "Ge 4p": 22, "Ag 4d": 3, "Ge 4s": 2, "Zn 3d": 1, "the rest": 41}, "states_at_the_fermi_level_per_eV_per_atom_of_its_element": {"Sr 4d": 0.5, "Ag 4d": 0.046, "Zn 3d": 0.008, "Ge 4s": 0.035, "Ge 4p": 0.36}}, "structure": {"cell": {"a": 4.339, "b": 4.464, "c": 10.68}, "sites": [["Sr", "2a", 0, 0, 0], ["Ag", "2b", 0, 0.5, 0.2546], ["Zn", "2a", 0, 0, 0.6185], ["Zn", "2b", 0, 0.5, 0.7524], ["Ge", "2a", 0, 0, 0.3847]], "relaxed_in": "r²SCAN", "starting_structure": "a calculated one from the Alexandria database"}, "ground_state": {"method": "r²SCAN", "program": "our DFT code", "energy_above_hull_meV_per_atom": 67, "magnetic_order": "none"}, "notes_on_the_results": {"notes": ["Within 1.5 eV of the Fermi level the density of states, per eV and atom and averaged over about 0.1 eV, is highest (0.47) at −0.40 eV. Within 1.5 eV of the Fermi level it is lowest (0.20) at the upper end of that range.", "The rest of the states lies in shells that aren't named, such as most elements' outer s, or in no orbital, as between the atoms. At the Fermi level it is so large that the named shells are a poor description. Most metals' empty p shells aren't projected on, so their neighbours' counts and shares take in part of that weight."]}, "run_times": {"this_property": ["Our DFT code, r²SCAN single point with density of states, 2 runs (5 atoms, 9×9×9 k-mesh, 16×16×16 k-mesh for the density of states): 21 to 30 s each on 16 vCPUs (AMD EPYC).", "Of these, the runs added for the analysis of the shells (methods run: r²SCAN) used 5.6 vCPU-minutes.", "Of these, the runs added for the analysis of the Fermi level (methods run: r²SCAN) used 8.0 vCPU-minutes.", "A calculation may also rest on runs that weren't added for it."]}}